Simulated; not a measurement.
{"formula": "Sr3(PO4)2", "space_group": "R-3m", "property": "dielectric response", "method": {"name": "r²SCAN perturbation theory, at 0 K", "program": "dft", "known_error": "In our tests against measurements, in r²SCAN, electronic permittivities of main-group and closed-shell compounds were typically 4% too high (65 crystals), and static ones under 20 were 4% off (85, mostly measured at room temperature)."}, "notes": ["The indices and the reflectance, at normal incidence, hold well below the gap and above the vibrations, and the polarisability is by Clausius and Mossotti's relation. A single permittivity is a mean over directions, and the single index and the reflectance follow from the mean electronic permittivity. The principal indices are listed lowest first, and the birefringence is their spread.", "Tensors have x along a and y in the plane of a and b, and a Born tensor is that of the atom at its site's listed position, with a row for each direction of the field. An element's sites are numbered in the structure's order.", "The listed frequencies are harmonic, at Γ and transverse, with each degenerate set given once. Stability away from Γ wasn't calculated.", "The remaining notes are on the crystal's structure and ground state.", "The gap in r²SCAN is typically 20 to 30% too narrow, by our tests."], "values": {"static_permittivity": 15.9, "electronic_permittivity": 2.96, "ionic_permittivity": 13.0, "refractive_index": 1.72, "principal_refractive_indices": [1.718, 1.718, 1.727], "birefringence": 0.008, "reflectance_below_the_gap": 0.07, "electronic_polarisability_Å3_per_formula_unit": 15.7, "static_permittivity_tensor": [[19.8, 0, 0], [0, 19.8, 0], [0, 0, 8.27]], "electronic_permittivity_tensor": [[2.95, 0, 0], [0, 2.95, 0], [0, 0, 2.98]], "born_charges_e": [{"site": "Sr1", "mean": 2.54, "tensor": [[2.57, 0, 0], [0, 2.57, 0], [0, 0, 2.47]]}, {"site": "Sr2", "mean": 2.65, "tensor": [[2.56, 0, 0], [0, 2.56, 0], [0, 0, 2.82]]}, {"site": "P", "mean": 3.33, "tensor": [[3.28, 0, 0], [0, 3.28, 0], [0, 0, 3.42]]}, {"site": "O1", "mean": -1.77, "tensor": [[-1.32, 0, 0], [0, -1.32, 0], [0, 0, -2.66]]}, {"site": "O2", "mean": -1.82, "tensor": [[-2.14, 0.35, 0.27], [0.35, -1.73, -0.15], [0.3, -0.17, -1.6]]}], "infrared_active_frequencies_cm-1": [65, 131, 190, 204, 217, 440, 553, 555, 946, 1005, 1064], "permittivity_that_each_adds": [5.64, 4.4, 0.1, 1.38, 0.69, 0.0, 0.15, 0.12, 0.01, 0.34, 0.16], "other_optical_frequencies_cm-1": [120, 140, 145, 158, 168, 218, 242, 409, 563, 617, 951, 997, 1070], "highest_polar_longitudinal_frequency_cm-1": 1154}, "structure": {"cell": {"a": 5.391, "c": 19.822}, "sites": [["Sr", "3a", 0, 0, 0], ["Sr", "6c", 0, 0, 0.2066], ["P", "6c", 0, 0, 0.4067], ["O", "6c", 0, 0, 0.3294], ["O", "18h", 0.156, 0.844, 0.5668]], "relaxed_in": "r²SCAN", "starting_structure": "a measured one from the Crystallography Open Database"}, "measured": ["The measured highest Raman-active phonon that isn't an LO mode is 1071 cm⁻¹, at room temperature, by Raman spectroscopy, on a powder (Zhai et al., Solid State Communications, 2011).", "A measured frequency includes anharmonicity, which a harmonic one leaves out, and a mode that the measurement doesn't see can lie higher."], "ground_state": {"method": "r²SCAN", "program": "dft", "energy_above_hull_meV_per_atom": 0, "magnetic_order": "none"}, "notes_on_the_results": {"notes": ["Of the 13.0 that the ions add to the mean permittivity, 5.64 comes from the vibration at 65 cm⁻¹ (kinetic energy 65% Sr and 33% O), 4.40 from that at 131 cm⁻¹ (60% Sr and 31% O) and 1.38 from that at 204 cm⁻¹ (42% Sr, 39% O and 19% P). The polar vibrations' mean frequency, weighted by what each adds and taken over inverse squares, is 89 cm⁻¹.", "The lowest optical vibration's kinetic energy is 65% Sr and 33% O, and the highest one's 55% O and 45% P.", "The structure's symmetry forbids piezoelectricity."]}, "run_times": {"this_property": ["r²SCAN DFPT Γ-point phonons, permittivity and Born charges with their ground state (13 atoms, 108 k-points): 92 s on 16 vCPUs (AMD EPYC)."]}}